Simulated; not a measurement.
{"formula": "Sc5Ge2Bi", "space_group": "I4/mcm", "property": "magnetic ground state among collinear orders", "method": {"name": "r²SCAN", "program": "dft", "known_error": "On metals with no moment on V to Ni or in an f shell in our tests, it told rightly whether a magnet has a net moment or is an antiferromagnet in 4 of 7, gave moments to 7 of 18 that have no magnetic order, and made weak magnets' moments several times too large. Its competing phases and elements may have used any of our builds. Put on one zero, their energies agreed within 0.13 meV per atom in nine of ten, but about one magnetic run in fifty ended in another state."}, "notes": ["The moments are spins alone, and a site's is that within a sphere whose radius is about 0.4 of its atom's shortest bond.", "A label such as Sc1 counts that element's sites, in the structure's order.", "The values with spin–orbit coupling rest on a further run, with no atom moved and the spins started along c. All the others leave it out.", "The polarisation is averaged over about 0.1 eV.", "r²SCAN can give a metal moments that are too large, or that the real one lacks, and can choose the wrong order."], "caution": "Some of these results are doubtful; see the notes after them.", "structure": {"cell": {"a": 7.368, "c": 12.804}, "sites": [["Sc", "4c", 0, 0, 0], ["Sc", "16l", 0.1543, 0.6543, 0.1407], ["Ge", "8h", 0.3513, 0.8513, 0], ["Bi", "4a", 0, 0, 0.25]], "relaxed_in": "r²SCAN", "starting_structure": "a calculated one from the Alexandria database"}, "values": {"magnetic_order": "ferromagnetic", "kind_of_order_is_decided_in_this_method": true, "net_moment_μB_per_formula_unit": 1.98, "magnetisation_T": 0.13, "site_moments_μB": {"Sc1": 0.28, "Sc2": 0.21, "Ge": -0.04, "Bi": -0.05}, "spin_polarisation_at_fermi_level_percent": 70, "with_spin_orbit": {"sizes_of_spin_moments_μB": {"Sc": 0.23}, "net_spin_moment_μB_per_formula_unit": 2.05}, "without_it_on_the_same_k_points": {"sizes_of_spin_moments_μB": {"Sc": 0.23}, "net_spin_moment_μB_per_formula_unit": 2.04}, "list_of_orders": [{"order": "parallel spins", "energy_meV_per_magnetic_atom": 0}, {"order": "spins opposed in none of the Sc2–Sc2 pairs at 3.22 Å and 1/3 at 3.61 Å (0.2 μB on only 4/5 of the Sc)", "energy_meV_per_magnetic_atom": 10.5}, {"order": "parallel spins on Sc2 with the smaller Sc2 opposed (0.2 μB on only 2/5 of the Sc)", "energy_meV_per_magnetic_atom": 15.6}]}, "ground_state": {"method": "r²SCAN", "program": "dft", "energy_above_hull_meV_per_atom": 46}, "notes_on_the_results": {"notes": ["By their coarse meshes of k-points, the list's energies can be several meV off.", "This is the lowest state found from 15 collinear starts. The list's distances and energies, per Sc, are from rougher runs with fewer k-points, on the structure relaxed from parallel spins. With the two compared states relaxed and with the full k-points, the best other state lies 9.6 meV per Sc higher. The list leaves out further states, from +22 up."]}}